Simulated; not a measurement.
{"formula": "MgCrB4", "space_group": "I-4m2", "property": "magnetic moments under pressure", "method": {"name": "r²SCAN, from cells of slightly less and more volume with the shape and atoms relaxed, at 0 K", "program": "dft", "known_error": "In our tests of r²SCAN on three strongly magnetic metals, the net moment's fall with pressure was within 12% of the measured one in two of them, but three times too small in YFe₂, and in 29 crystals whose d ln m/d ln V was 1 or more, another meta-GGA found no magnetic order in half, and typically differed by a factor of two in the rest."}, "notes": ["The remaining notes are on the crystal's structure and ground state.", "r²SCAN puts the magnetic metals Cr, Fe and Co too low in energy beside many of their compounds, so one that has been made can seem unstable, most of all where that element is among its competing phases.", "r²SCAN can give a metal moments that are too large, or that the real one lacks, and can choose the wrong order."], "caution": "The crystal's structure or ground state is in some doubt; see the notes after the results.", "structure": {"cell": {"a": 3.076, "c": 10.462}, "sites": [["Mg", "2a", 0, 0, 0], ["Cr", "2c", 0, 0.5, 0.25], ["B", "4e", 0, 0, 0.411], ["B", "4f", 0, 0.5, 0.6691]], "relaxed_in": "r²SCAN", "starting_structure": "a calculated one from the Alexandria database"}, "values": {"log_moment_slope_with_log_volume": 3.33, "hydrostatic_bulk_modulus_GPa": 196}, "ground_state": {"method": "r²SCAN", "program": "dft", "energy_above_hull_meV_per_atom": 56, "magnetic_order": "antiferromagnetic"}, "notes_on_the_results": {"notes": ["With 2% less and more volume (steps of 0.02 in ln V), and the shape and atoms relaxed, in the same magnetic order, the pressure changes by +4.09 and −3.75 GPa, which is a bulk modulus of 196 GPa. Each 1% of volume changes a by 0.36% and c by 0.28%.", "The integral of the spin density's size, which is 0.31 μB per atom, changes by −6.54% when squeezed and by +6.78% when stretched, so d ln m/d ln V is 3.33.", "The remaining notes are on the crystal's structure and ground state.", "The crystal lies 56 meV per atom above another structure of this formula, one from OQMD in space group Pbam.", "In its magnetic order, a distortion strains the crystal by up to 0.7%, which is averaged out in the structure that is given."]}, "run_times": {"this_property": ["r²SCAN relaxation in a fixed cell, 7 runs (12 atoms, 972 k-points, spin-polarised): from 31 s (2 steps) to 94 s (4 steps) on 16 vCPUs (Intel Xeon), summing to 6.3 min."]}}